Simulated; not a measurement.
{"formula": "LiAc3Cr2O9", "space_group": "C2", "property": "magnetic ground state among collinear orders", "method": {"name": "r²SCAN+U (U = 1 eV on Cr)", "program": "dft", "known_error": "On oxides and halides with a U in our tests, it told rightly whether a magnet has a net moment or is an antiferromagnet in 158 of 184, missed measured ordered moments by 0.3 μB on average, and gave an order to 10 of 11 that really have none."}, "notes": ["The moments are spins alone, and a site's is that within a sphere whose radius is about 0.4 of its atom's shortest bond.", "A label such as O3 counts that element's sites, in the structure's order.", "The values with spin–orbit coupling rest on a further run, with no atom moved and the spins started along c. All the others leave it out.", "With a U, an order of the d orbitals can distort a crystal far more than it really does."], "caution": "Some of these results are doubtful; see the notes after them.", "structure": {"cell": {"a": 9.53, "b": 5.569, "c": 6.799, "beta": 90.92}, "sites": [["Li", "2a", 0, 0, 0], ["Cr", "4c", 0.1685, 0.5007, 0.6728], ["Ac", "2b", 0, 0.9976, 0.5], ["Ac", "4c", 0.1656, 0.5054, 0.1595], ["O", "2b", 0, 0.4964, 0.5], ["O", "4c", 0.0869, 0.27, 0.8243], ["O", "4c", 0.0885, 0.748, 0.826], ["O", "4c", 0.172, 0.012, 0.1794], ["O", "4c", 0.2453, 0.7381, 0.4917]], "relaxed_in": "r²SCAN+U (U = 1 eV on Cr)", "starting_structure": "a calculated one from the Alexandria database"}, "values": {"magnetic_order": "antiferromagnetic", "kind_of_order_is_decided_in_this_method": true, "net_moment_μB_per_formula_unit": 0.0, "site_moments_μB": {"Cr": [1.59, -1.59], "O3": [0.03, -0.03], "O4": [0.03, -0.03]}, "with_spin_orbit": {"sizes_of_spin_moments_μB": {"Cr": 1.59}}, "without_it_on_the_same_k_points": {"sizes_of_spin_moments_μB": {"Cr": 1.59}}, "list_of_orders": [{"order": "the ground state's order (spins opposed in 2/3 of the Cr–Cr pairs at 3.97 Å, none at 5.45 Å, half at 5.48 Å and all at 5.52 Å)", "energy_meV_per_magnetic_atom": -4.4}, {"order": "spins opposed in 2/3 of the Cr–Cr pairs at 3.97 Å, all at 5.45 Å, half at 5.48 Å and all at 5.52 Å", "energy_meV_per_magnetic_atom": -1.8}, {"order": "spins opposed in 1/3 of the Cr–Cr pairs at 3.97 Å, none at 5.45 Å, half at 5.48 Å and all at 5.52 Å", "energy_meV_per_magnetic_atom": -0.9}, {"order": "spins opposed in all of the Cr–Cr pairs at 3.97 Å, none at 5.45 Å, none at 5.48 Å and none at 5.52 Å", "energy_meV_per_magnetic_atom": -0.8}, {"order": "parallel spins", "energy_meV_per_magnetic_atom": 0}]}, "ground_state": {"method": "r²SCAN+U", "program": "dft", "energy_above_hull_meV_per_atom": 0}, "notes_on_the_results": {"notes": ["By their coarse meshes of k-points, the list's energies can be several meV off.", "The crystal's relaxation began in space group P-3m1 with 15 atoms in the primitive cell, and didn't keep that symmetry.", "Spins are parallel out to 3.95 Å, and opposed in all of the Cr–Cr pairs at 3.98 Å and in none at 5.45 Å. The pairs that O bridges at over 140° are Cr–O–Cr at 3.95 Å (179°), all parallel; and Cr–O–Cr at 3.98 Å (175°), all opposed.", "This is the lowest state found from 13 collinear starts. The list's distances and energies, per Cr, are from rougher runs with fewer k-points, on the structure to which parallel spins first relaxed. With the two compared states relaxed and with the full k-points, this state lies 10.7 meV per Cr below parallel spins. The list leaves out further states, from −0.5 up.", "Parallel spins gain 11.0 meV per Cr by a distortion that changes the crystal's symmetry, to which an opposed order led, and the comparison allows for that.", "The electrons with a U may settle in several states, and this is the lowest that a search found in this cell. The orbitals with a U have less symmetry than the starting structure, and the atoms were free to follow. A run that starts from free atoms' orbitals, with high parallel spins, ends instead in a metal. That lies 14 meV per atom above the lowest state that a search of the orbitals finds, with both on a starting guess that a learned potential had relaxed and DFT hadn't.", "In our tests on oxides of tetravalent or pentavalent Cr, so narrow a gap in r²SCAN with a U was typically a quarter of HSE06's. So it may be several times too narrow, though the only one that we could set against measurement was too wide."]}}